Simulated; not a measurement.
{"material": "amorphous SiO₂/largely crystalline HfO₂ with an oxide layer of 75% Yb and 25% Be", "family": "dipole layers between amorphous silica and largely crystalline hafnia", "design": {"dopant": "Be", "codopant": "Yb", "share": 75}, "added_cations_1e14_per_cm2": {"Be": 1.81, "Yb": 5.44}, "method": "Learned potentials made this structure. NEP89 quenched the two films, and PET-MAD relaxed them, and then, with every mass set to 25 u, melted the middle of the stack at 5000 K, held it at 3200 K for 4.5 ps, cooled it to 1400 K in 9 ps and then to 100 K, and relaxed it. r²SCAN in VASP at 420 eV (PAW, Γ point, dipole correction) then relaxed it for up to 12 steps, towards 0.12 eV/Å. Atoms tagged 0 stayed where the potentials put them, and those tagged 2 moved as one body. A threshold shift is the vacuum step of a blank, which is the same stack with a layer of HfO₂, less this stack's. The learned potential is poor for open 4f shells, so it melted Lu in place of Yb, and only the DFT relaxation tells the two apart. There Yb is trivalent, with its 4f electrons held in the core, so their levels are left out of the gap. Our DFT code has no PAW file of Eu, Gd or Yb with 4f in the core, so VASP calculated these cells. The undoped ones are our DFT code's.", "check_against_measurements": "This method missed its check: for six elements, differences between mean shifts were 0.32 V off, where 0.25 was allowed and predicting no change gives 0.44. That supports a large change's direction, and not its size. The other quantities are unchecked. No measured shift was compared for Be. No measured shift was compared for Yb.", "limits": "There is no silicon channel, gate metal or fixed charge, and the layer was put at the interface by hand. The potentials have no explicit long-range electrostatics. PET-MAD's energies favour large dipoles more than r²SCAN's do, so it probably exaggerates differences between layers. The slab's free faces can set its gap. The melt's height is fixed by an assumed volume for each oxide, which the added thickness mostly repeats.", "note": "This is one small glass. Its step scatters from glass to glass by 0.6 to 1.2 V, depending on the layer, so only the mean of many is a prediction. A state's shares are of its weight inside VASP's PAW spheres, and another division would give other shares.", "zero_of_the_shifts": "The blank only adds HfO₂ to HfO₂, which should shift nothing, yet its vacuum step lies 0.26 ± 0.05 V from that of the stack with no layer, for an unknown cause. So the zero of these shifts is unsure by about that much, and those from the blank were mostly more negative than the measured ones.", "threshold_shift_of_all_cells_V": {"mean": -0.31, "standard_error": 0.082, "cells": 125, "mean_from_the_stack_with_no_layer": -0.051}, "r2SCAN": {"vacuum_step_hafnia_less_silica_eV": -0.812, "slab_gap_eV": 4.451, "highest_filled_state_shares": {"O": 0.86, "Si": 0.0, "Hf": 0.04, "Be": 0.0, "Yb": 0.1}, "lowest_empty_state_shares": {"O": 0.14, "Si": 0.0, "Hf": 0.86, "Be": 0.0, "Yb": 0.0}, "threshold_shift_V": -1.115, "largest_force_left_eV_per_angstrom": 0.19, "dopants": {"Be": {"effective_coordination_number": 3.22, "oxygen_bond_angstrom": 1.556, "share_of_its_oxygens_on_Si": 0.0, "share_of_its_oxygens_on_Hf": 0.71}, "Yb": {"effective_coordination_number": 4.8, "oxygen_bond_angstrom": 2.174, "share_of_its_oxygens_on_Si": 0.29, "share_of_its_oxygens_on_Hf": 0.57}}, "Si_O_Si_bridges": 45, "oxygens_on_one_Si": 6, "O_O_bonds": 0}, "structure_from_the_learned_potentials": {"cell_angstrom": [10.5, 10.5, 29.0], "elements": "O O O O Si O O Si Si Si O O Si O O O O Si Si O O O O O Si Si O Si O O O O O Si Si Si O Si Si Si Si O O O O O O Si O O O O O O O O O O Si Si Si O O Si O O Si O O O Si O O O O O Hf O O Hf O O O O Hf O O O O O O O Hf O Hf O Hf O O Hf O O Hf Hf Hf Hf O Hf Hf O O Hf O O Hf O O O O O O Hf Hf O Hf O O O O O Hf Hf Hf O O Hf O Hf O O Hf O O O O O O O Be Yb O O Yb Yb O O O O Yb Be O Yb Yb", "tags": "1011010000011000100100010110010101111111100011011001010111101110100100012111122221221221111122111222111211122112121221212111211212122222122112221111111111111111111", "positions_angstrom": [[2.643, 6.659, 10.458], [8.428, 9.501, 7.552], [1.207, 2.681, 9.766], [9.462, 3.762, 16.142], [6.46, 1.243, 6.075], [8.795, 8.546, 12.085], [7.334, 5.438, 5.792], [0.918, 10.482, 6.589], [5.293, 10.36, 8.32], [8.407, 6.592, 6.251], [3.147, 2.494, 6.158], [5.803, 7.658, 14.229], [7.382, 8.301, 11.447], [2.041, 4.934, 6.128], [6.105, 4.55, 8.042], [6.341, 0.931, 7.668], [5.06, 10.336, 9.904], [0.314, 2.493, 8.402], [7.405, 8.448, 8.247], [1.829, 10.216, 10.097], [0.814, 1.424, 7.312], [8.409, 8.034, 5.42], [5.873, 8.886, 7.859], [4.844, 5.311, 10.167], [0.693, 5.272, 6.996], [5.153, 10.4, 11.506], [5.515, 1.412, 12.0], [3.574, 0.929, 6.204], [9.287, 2.164, 8.795], [5.238, 2.742, 9.809], [3.861, 0.274, 7.679], [3.68, 10.015, 12.087], [2.281, 0.068, 5.691], [0.568, 9.496, 9.354], [3.634, 5.599, 11.19], [0.118, 5.225, 12.465], [7.067, 3.581, 11.546], [1.142, 6.593, 9.823], [8.996, 1.204, 10.109], [7.664, 4.188, 12.936], [2.195, 0.025, 11.617], [7.872, 6.982, 7.743], [10.147, 10.115, 5.641], [5.003, 0.852, 5.405], [6.506, 5.097, 13.662], [0.421, 8.019, 9.928], [0.218, 3.897, 7.661], [6.345, 2.295, 10.906], [2.272, 1.645, 11.917], [9.927, 5.966, 6.225], [1.153, 6.205, 8.224], [6.316, 9.446, 12.077], [7.592, 0.254, 5.415], [6.415, 0.877, 15.836], [3.555, 4.084, 8.169], [7.376, 1.258, 10.209], [0.863, 5.743, 13.786], [6.674, 6.896, 11.822], [1.707, 3.029, 11.275], [6.264, 4.364, 6.41], [5.79, 6.492, 13.129], [9.719, 10.296, 9.69], [0.33, 5.69, 10.912], [4.898, 4.13, 9.082], [9.506, 1.425, 11.616], [6.743, 2.852, 5.96], [3.355, 4.049, 6.543], [2.857, 4.166, 11.327], [0.94, 9.397, 7.793], [4.732, 4.597, 5.855], [8.635, 9.6, 5.942], [7.442, 8.472, 9.845], [4.534, 9.472, 21.779], [1.549, 9.85, 16.029], [8.269, 5.911, 17.965], [5.772, 4.065, 19.469], [9.647, 7.423, 18.216], [7.302, 0.726, 23.539], [2.005, 9.47, 21.573], [0.762, 2.472, 23.161], [7.302, 7.728, 23.551], [3.032, 6.227, 17.969], [7.302, 4.221, 23.545], [4.859, 4.226, 23.588], [4.215, 4.392, 17.954], [4.859, 7.72, 23.59], [4.538, 2.474, 21.774], [8.434, 7.686, 19.953], [8.231, 0.714, 20.017], [2.978, 4.24, 19.703], [0.921, 0.522, 18.86], [0.765, 7.952, 19.354], [6.007, 2.473, 23.168], [9.781, 9.472, 21.782], [4.492, 7.746, 17.963], [5.968, 7.856, 19.447], [7.002, 2.38, 19.524], [4.86, 0.725, 23.59], [7.254, 5.981, 21.59], [6.006, 9.472, 23.171], [10.483, 7.714, 16.413], [3.241, 0.723, 20.032], [9.45, 4.132, 18.12], [0.757, 5.973, 23.164], [1.934, 2.204, 19.367], [2.102, 9.596, 19.455], [3.49, 9.657, 17.911], [3.419, 7.723, 22.059], [6.002, 5.974, 23.171], [0.339, 3.246, 19.124], [3.041, 2.271, 17.585], [8.666, 7.724, 22.072], [2.934, 4.52, 16.294], [7.252, 9.474, 21.586], [6.878, 5.913, 19.435], [4.536, 5.975, 21.771], [10.115, 4.226, 23.592], [0.575, 3.591, 12.328], [2.056, 7.726, 23.537], [10.274, 0.881, 14.654], [9.782, 5.976, 21.778], [1.851, 6.158, 19.506], [7.304, 9.494, 19.343], [8.051, 2.592, 17.882], [3.422, 4.224, 22.056], [8.316, 4.231, 19.942], [1.841, 2.507, 15.039], [2.009, 2.475, 21.573], [5.966, 0.688, 18.809], [2.056, 4.22, 23.53], [4.799, 0.929, 17.142], [3.424, 0.723, 22.056], [8.67, 4.225, 22.071], [10.116, 0.724, 23.59], [9.785, 2.476, 21.778], [0.761, 9.47, 23.163], [8.256, 9.527, 14.794], [8.673, 0.724, 22.068], [2.056, 0.721, 23.527], [5.522, 5.94, 17.789], [6.33, 9.381, 15.171], [2.006, 5.979, 21.577], [10.113, 7.721, 23.595], [7.258, 2.479, 21.584], [8.05, 2.978, 13.934], [4.268, 6.134, 12.582], [5.363, 2.96, 16.948], [8.723, 9.269, 17.914], [2.543, 3.075, 16.226], [9.506, 10.275, 12.951], [3.335, 7.817, 16.099], [0.404, 5.691, 18.148], [1.787, 6.387, 15.896], [7.254, 2.814, 15.938], [3.267, 7.74, 19.902], [5.97, 8.947, 17.032], [1.18, 9.96, 12.728], [9.013, 5.064, 12.712], [2.095, 0.534, 14.489], [3.002, 9.334, 16.308], [4.024, 10.432, 15.472], [9.93, 9.804, 16.204], [10.331, 2.975, 14.438]]}, "structure_after_r2SCAN": {"cell_angstrom": [10.5, 10.5, 29.0], "elements": "O O O O Si O O Si Si Si O O Si O O O O Si Si O O O O O Si Si O Si O O O O O Si Si Si O Si Si Si Si O O O O O O Si O O O O O O O O O O Si Si Si O O Si O O Si O O O Si O O O O O Hf O O Hf O O O O Hf O O O O O O O Hf O Hf O Hf O O Hf O O Hf Hf Hf Hf O Hf Hf O O Hf O O Hf O O O O O O Hf Hf O Hf O O O O O Hf Hf Hf O O Hf O Hf O O Hf O O O O O O O Be Yb O O Yb Yb O O O O Yb Be O Yb Yb", "tags": "1011010000011000100100010110010101111111100011011001010111101110100100012111122221221221111122111222111211122112121221212111211212122222122112221111111111111111111", "positions_angstrom": [[2.574, 6.602, 10.493], [8.428, 9.501, 7.552], [1.223, 2.637, 9.745], [9.265, 3.524, 15.851], [6.46, 1.243, 6.075], [8.753, 8.295, 12.094], [7.334, 5.438, 5.792], [0.918, 10.482, 6.589], [5.293, 10.36, 8.32], [8.407, 6.592, 6.251], [3.147, 2.494, 6.158], [5.817, 7.528, 14.205], [7.334, 8.191, 11.43], [2.041, 4.934, 6.128], [6.105, 4.55, 8.042], [6.341, 0.931, 7.668], [5.076, 10.315, 9.905], [0.314, 2.493, 8.402], [7.405, 8.448, 8.247], [1.914, 10.178, 9.997], [0.814, 1.424, 7.312], [8.409, 8.034, 5.42], [5.873, 8.886, 7.859], [4.809, 5.301, 10.17], [0.693, 5.272, 6.996], [5.178, 10.368, 11.507], [5.538, 1.392, 11.961], [3.574, 0.929, 6.204], [9.287, 2.164, 8.795], [5.204, 2.699, 9.746], [3.861, 0.274, 7.679], [3.695, 9.98, 12.068], [2.281, 0.068, 5.691], [0.59, 9.482, 9.349], [3.587, 5.548, 11.191], [0.044, 5.18, 12.353], [7.042, 3.599, 11.352], [1.096, 6.572, 9.813], [9.011, 1.198, 10.127], [7.586, 4.09, 12.801], [2.222, -0.041, 11.527], [7.872, 6.982, 7.743], [10.147, 10.115, 5.641], [5.003, 0.852, 5.405], [6.433, 4.966, 13.564], [0.415, 8.014, 9.935], [0.218, 3.897, 7.661], [6.332, 2.254, 10.82], [2.251, 1.57, 11.874], [9.927, 5.966, 6.225], [1.153, 6.205, 8.224], [6.347, 9.406, 12.074], [7.592, 0.254, 5.415], [6.234, 0.697, 15.638], [3.555, 4.084, 8.169], [7.387, 1.209, 10.173], [0.829, 5.83, 13.575], [6.538, 6.823, 11.746], [1.715, 2.971, 11.251], [6.264, 4.364, 6.41], [5.726, 6.389, 13.093], [9.761, 10.3, 9.723], [0.206, 5.626, 10.792], [4.898, 4.13, 9.082], [9.473, 1.355, 11.673], [6.743, 2.852, 5.96], [3.355, 4.049, 6.543], [2.866, 4.092, 11.306], [0.94, 9.397, 7.793], [4.732, 4.597, 5.855], [8.635, 9.6, 5.942], [7.441, 8.454, 9.844], [4.195, 9.204, 21.458], [1.488, 9.491, 15.691], [7.991, 5.647, 17.634], [5.477, 3.808, 19.158], [9.379, 7.142, 17.945], [6.964, 0.458, 23.218], [1.666, 9.202, 21.252], [0.424, 2.204, 22.84], [6.964, 7.46, 23.229], [2.773, 6.024, 17.706], [6.964, 3.953, 23.224], [4.521, 3.958, 23.266], [3.96, 4.187, 17.674], [4.52, 7.452, 23.269], [4.2, 2.206, 21.453], [8.13, 7.383, 19.642], [7.918, 0.446, 19.689], [2.625, 3.951, 19.361], [0.693, 0.159, 18.232], [0.484, 7.693, 19.097], [5.669, 2.205, 22.846], [9.442, 9.204, 21.461], [4.267, 7.51, 17.766], [5.689, 7.557, 19.243], [6.73, 2.135, 19.233], [4.522, 0.457, 23.269], [6.915, 5.713, 21.269], [5.668, 9.204, 22.85], [10.383, 7.523, 16.282], [2.838, 0.464, 19.72], [9.17, 3.868, 17.811], [0.419, 5.705, 22.842], [1.643, 1.95, 18.999], [1.828, 9.308, 19.123], [3.296, 9.401, 17.664], [3.081, 7.455, 21.738], [5.664, 5.706, 22.85], [-0.037, 2.782, 18.74], [2.787, 2.072, 17.27], [8.328, 7.456, 21.751], [2.738, 4.378, 15.993], [6.914, 9.206, 21.265], [6.628, 5.658, 19.136], [4.198, 5.707, 21.45], [9.776, 3.958, 23.271], [0.549, 3.563, 12.238], [1.717, 7.458, 23.216], [10.208, 0.654, 14.572], [9.444, 5.708, 21.457], [1.572, 5.923, 19.219], [6.997, 9.214, 18.996], [7.735, 2.395, 17.567], [3.084, 3.956, 21.734], [8.033, 3.976, 19.636], [1.667, 2.365, 14.747], [1.671, 2.207, 21.252], [5.63, 0.525, 18.58], [1.717, 3.952, 23.209], [4.554, 0.767, 16.894], [3.086, 0.455, 21.735], [8.332, 3.957, 21.749], [9.777, 0.456, 23.269], [9.447, 2.208, 21.457], [0.422, 9.202, 22.842], [8.255, 9.387, 14.772], [8.334, 0.456, 21.746], [1.717, 0.453, 23.206], [5.267, 5.717, 17.521], [6.375, 9.209, 15.157], [1.668, 5.711, 21.256], [9.775, 7.453, 23.273], [6.919, 2.211, 21.263], [7.873, 2.775, 13.684], [4.188, 6.06, 12.601], [5.07, 2.78, 16.605], [8.507, 8.992, 17.691], [2.349, 2.947, 15.914], [9.468, 10.047, 12.912], [3.344, 7.586, 15.848], [0.085, 5.38, 18.025], [1.681, 6.31, 15.592], [6.981, 2.65, 15.646], [2.981, 7.52, 19.609], [5.884, 8.812, 17.021], [1.144, 9.844, 12.549], [8.967, 4.931, 12.689], [2.027, 0.375, 14.313], [2.941, 9.082, 16.032], [3.898, 10.231, 15.28], [9.99, 9.732, 16.267], [10.13, 2.699, 14.155]]}, "run_times": ["melt and quench of 2 cells with the learned potential PET-MAD, 64 runs (163 atoms): 3,358 to 9,322 s each on 4 vCPUs (AMD EPYC).", "r²SCAN relaxation in VASP, 128 runs (163 atoms): 1,114 to 22,033 s each on 16 vCPUs (AMD EPYC, Intel Xeon).", "HSE06 single point in VASP, 4 runs (163 atoms): 1,211 to 2,397 s each on 16 vCPUs (AMD EPYC, Intel Xeon)."]}